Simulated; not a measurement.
{"formula": "CuAl2", "space_group": "I4/mmm", "property": "optical response and colour of a metal", "method": {"name": "r²SCAN", "program": "dft", "known_error": "In our tests on 21 metals, its reflectance near 633 nm missed the measured one by 4 percentage points in the median, but by 19 to 28 in copper, TiN and AuAl₂, and in an earlier test by 38 in VN."}, "notes": ["The spectrum is that of independent particles, without local fields or spin–orbit coupling. The free electrons' damping isn't calculated, but taken as 0.1 eV. The transitions between bands are smeared by 0.1 eV, and their lifetimes, which would smooth peaks and dips, are left out.", "A reflectance is a flat surface's at normal incidence, and the colour is that of its mirror reflection in daylight. They and ε are means over polarisations. The film is free-standing and has that mean ε, and the sunlight is AM1.5G. The sphere is far smaller than the wavelength, and a value for a range is a mean over photon energy. The dip is the lowest clear local minimum from 390 to 750 nm, and its place is only rough.", "r²SCAN puts the filled d bands of Cu too high, so any transitions from them begin too low, in a true metal by some tenths of an eV.", "The lowest plasmon is taken as the first energy at which ε₁ rises through zero with an ε₂ under 2, or under 5 if that zero is sharp. The strongest peak of energy loss can lie far higher. Over 8 eV ε₁ often grazes zero, so the plasmon can be many eV wide, and another zero could have counted. Its energy hasn't been tested against measurement."], "structure": {"cell": {"a": 2.756, "c": 11.219}, "sites": [["Cu", "2a", 0, 0, 0], ["Al", "4e", 0, 0, 0.3455]], "relaxed_in": "r²SCAN", "starting_structure": "a calculated one from the Alexandria database"}, "values": {"unscreened_plasma_energy_of_free_electrons_eV": 10.28, "least_unscreened_plasma_energy_over_polarisations_eV": 10.16, "polarisation_of_plasmon_and_onset": "none, as they are those of the mean ε", "lowest_plasmon_eV": 16.35, "interband_onset_eV": null, "reflectance_percent": {"450 nm": 76, "550 nm": 74, "633 nm": 83, "650 nm": 84}, "permittivity_at_633_nm": {"ε1": -23, "ε2": 13}, "dip_in_reflectance": {"wavelength_nm": 520, "reflectance_percent": 71}, "interband_ε2": {"0.5 eV": 123, "0.75 eV": 58, "1 eV": 30, "1.25 eV": 16, "1.5 eV": 12, "2 eV": 12, "3 eV": 12, "5 eV": 4.8}, "plasmonic_quality_−ε1/ε2_at_633_nm": 1.8, "colour_CIELAB": {"L*": 89, "a*": 6, "b*": 0, "C*": 6}, "sunlight_absorbed_by_an_opaque_piece_percent": 14, "daylight_through_a_10_nm_film_percent": 19, "width_of_hyperbolic_range_eV": 0.0, "absorption_of_a_small_sphere_in_water_um2_per_um3": {"400 to 700 nm": 8.4, "700 to 1350 nm": 0.88}, "mean_interband_ε2_from_800_to_2500_nm": 41}, "ground_state": {"method": "r²SCAN", "program": "dft", "energy_above_hull_meV_per_atom": 123, "magnetic_order": "none"}, "notes_on_the_results": {"notes": ["The free electrons' plasma energy is 10.28 eV (10.2 across c and 10.5 along c). With the transitions between bands, the lowest plasmon lies at 16.35 eV, where the mean ε₁ rises through zero and ε₂, with the free electrons' part, is 0.31.", "Up to 8 eV, the mean ε₂ of the transitions between bands has a local peak of 19 at 2.5 eV. It is already over 1 at 0.3 eV, the lowest energy that is looked at, so no onset is given. A clear window, in which it stays under 1 just above the plasmon, is looked for only where the plasmon lies under 5 eV.", "At 633 nm, by axis, ε is −21 + 16i across c and −27 + 8.3i along c. Depending on the polarisation, it reflects 79% across c and 90% along c, a contrast of 11 points.", "The absorption of a small sphere of it in water has no strong, clear peak between 0.5 and 5 eV, but rises to 76 μm² per μm³ by 5 eV. The sphere's plasmon needs ε₁ near −3.5 and a small ε₂.", "The remaining notes are on the crystal's structure and ground state.", "The crystal lies 123 meV per atom above another structure of this formula, one from the Materials Project in space group Fm-3m."]}, "run_times": {"this_property": ["r²SCAN single point with independent-particle optics (3 atoms, 1,600 k-points, 28 bands, k·p interpolation between the k-points): 32 s on 4 vCPUs (Intel Xeon)."]}}